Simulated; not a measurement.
{"formula": "NaBaP3O9", "space_group": "P2_12_12_1", "property": "the gap, split-off energies, and Rashba and valley splittings of an insulator", "method": {"name": "a study of the band edges with spin–orbit coupling, starting from the crystal as relaxed in r²SCAN", "program": "dft", "settings": {"functional": "r2SCAN"}, "run_in": "r²SCAN with spin–orbit coupling", "as_run": ["The DFT code calculated the crystal again in r²SCAN with spin–orbit coupling, self-consistently and with no atom moved."], "in_general": "The DFT code finds the band edges self-consistently with spin–orbit coupling, on the ground state's structure. A Rashba or other linear coefficient is half the slope at which the spins' branches part, from where time reversal joins them. In r²SCAN, split-off energies lie typically 5% under the measurements in Carrier and Wei (arXiv:cond-mat/0403409). One giant Rashba splitting matches Sakano's photoemission (arXiv:1205.3005). The gaps are too narrow. The DFT code gives the levels and spins. Our own scripts take their differences and slopes, and take the crystal field out of a split-off energy by Hopfield's model."}, "notes": ["The DFT code calculated the crystal again in r²SCAN with spin–orbit coupling, self-consistently and with no atom moved."], "values": {"band_gap_with_spin–orbit_coupling_in_r²SCAN_in_eV": 6.32, "split-off_energy_of_the_valence_edge_in_r²SCAN_in_eV": null, "spin_splitting_at_the_valence_edge_in_r²SCAN_in_meV": 1, "linear_coefficient_of_the_valence_edge's_spin_splitting_in_r²SCAN_in_eV_Å": null, "share_of_Rashba's_pattern_in_the_valence_edge's_spins_in_r²SCAN_in_%": null, "share_of_the_valence_edge's_spins_on_one_axis_in_r²SCAN_in_%": null, "overall_share_of_the_valence_edge's_spins_on_one_axis_in_r²SCAN_in_%": null, "split-off_energy_of_the_conduction_edge_in_r²SCAN_in_eV": null, "spin_splitting_at_the_conduction_edge_in_r²SCAN_in_meV": 0, "linear_coefficient_of_the_conduction_edge's_spin_splitting_in_r²SCAN_in_eV_Å": 0.0, "share_of_Rashba's_pattern_in_the_conduction_edge's_spins_in_r²SCAN_in_%": 0, "share_of_the_conduction_edge's_spins_on_one_axis_in_r²SCAN_in_%": null, "overall_share_of_the_conduction_edge's_spins_on_one_axis_in_r²SCAN_in_%": null, "valley_splitting_of_the_valence_edge_in_r²SCAN_in_meV": 0}, "structure": {"cell": {"a": 5.773, "b": 11.09, "c": 12.32}, "sites": [["Na", "4a", 0.102, 0.0245, 0.3647], ["Ba", "4a", 0.0965, 0.3925, 0.4176], ["P", "4a", 0.09, 0.2996, 0.6854], ["P", "4a", 0.1022, 0.6512, 0.6438], ["P", "4a", 0.115, 0.9121, 0.6292], ["O", "4a", 0.0106, 0.0611, 0.9275], ["O", "4a", 0.0218, 0.999, 0.5481], ["O", "4a", 0.0846, 0.1805, 0.7593], ["O", "4a", 0.0816, 0.4028, 0.7766], ["O", "4a", 0.1062, 0.7785, 0.58], ["O", "4a", 0.1224, 0.8038, 0.8846], ["O", "4a", 0.1576, 0.062, 0.1807], ["O", "4a", 0.169, 0.3741, 0.1943], ["O", "4a", 0.1845, 0.6931, 0.1271]], "relaxed_in": "r²SCAN", "starting_structure": "a measured one from the Crystallography Open Database"}, "notes_on_the_results": {"notes": ["Band gap with the coupling: 6.32 eV, indirect, from a point near k = (0.42, 0.17, 0) to Γ, against 6.32 eV without it. At the conduction edge's k-point the direct gap is only 4.5 meV wider. Here k is in the reciprocal axes of the conventional cell.", "Without the coupling, neither edge is a threefold level that lies clear of the other bands, so no split-off energy is given.", "Spins at the valence edge: the band's two branches lie 1.3 meV apart. The edge lies 0.131 Å⁻¹ from the zone-boundary point k = (0.5, 0, 0), where time reversal makes them meet, and 3.1 meV higher than the band there. That is more than the splitting, so the edge has been moved by something else, and no linear coefficient describes it.", "Spins at the conduction edge: the band's two branches lie within 1 meV of each other. Near Γ they have no splitting that is linear in k, or one with a coefficient under 0.05 eV Å."]}, "run_times": {"this_calculation": ["r²SCAN+SOC single point with band energies (56 atoms, 12 k-points, with a search for the band edges over many further k-points): 5.5 min on 16 vCPUs (AMD EPYC)."]}}